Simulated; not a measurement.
{"formula": "CdZnIn4O8", "space_group": "R3m", "property": "spin–orbit splittings at the band edges", "method": {"name": "r²SCAN with spin–orbit coupling", "program": "dft", "known_error": "In our tests on 11 semiconductors with no atom heavier than tellurium, r²SCAN's split-off energies were typically 5% under the measured ones (in Carrier and Wei, arXiv:cond-mat/0403409), while its gaps are usually too narrow, and its spin splittings have had only one test against measurement (Sakano et al., arXiv:1205.3005)."}, "notes": ["The bands, and so the gap, were made self-consistent with spin–orbit coupling, with no atom moved.", "The remaining notes are on the crystal's structure and ground state.", "The gap of an oxide of Zn, Cd, In or tetravalent Sn in r²SCAN is often half the real one."], "structure": {"cell": {"a": 6.459, "c": 15.419}, "sites": [["Cd", "3a", 0, 0, 0], ["Zn", "3a", 0, 0, 0.377], ["In", "3a", 0, 0, 0.7585], ["In", "9b", 0.1648, 0.8352, 0.2135], ["O", "3a", 0, 0, 0.1405], ["O", "3a", 0, 0, 0.6224], ["O", "9b", 0.1542, 0.8458, 0.4663], ["O", "9b", 0.1855, 0.8145, 0.9603]], "relaxed_in": "r²SCAN", "starting_structure": "a calculated one from the Alexandria database"}, "values": {"r²SCAN_gap_without_the_coupling_eV": 0.98, "r²SCAN_gap_with_the_coupling_eV": 0.97, "valence_top_at": "Γ", "conduction_bottom_at": "Γ", "valence_spin_splitting_meV": 0, "valence_spin_splitting_coefficient_α_eV_Å": "under 0.05", "conduction_spin_splitting_meV": 0, "conduction_spin_splitting_coefficient_α_eV_Å": "under 0.05"}, "ground_state": {"method": "r²SCAN", "program": "dft", "energy_above_hull_meV_per_atom": 50, "magnetic_order": "none"}, "notes_on_the_results": {"notes": ["Without the coupling, neither edge is a threefold level that lies clear of the other bands, so no split-off energy is given.", "Spins at the valence edge: the band's two branches lie within 1 meV of each other. Near Γ they have no splitting that is linear in k, or one with a coefficient under 0.05 eV Å. The fit gives about 0.007, which is too small to be resolved here.", "Spins at the conduction edge: the band's two branches lie within 1 meV of each other. Near Γ they have no splitting that is linear in k, or one with a coefficient under 0.05 eV Å. The fit gives about 0.006, which is too small to be resolved here."]}, "run_times": {"this_property": ["r²SCAN+SOC single point with band energies (14 atoms, 108 k-points, with a search for the band edges over many further k-points): 45 s on 16 vCPUs (Intel Xeon)."]}}